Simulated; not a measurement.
{"what": "The least recoil energy that knocks TiCl off a surface, as in sputtering and in the ion step of plasma atomic layer etching", "surface": "bare TiN(100), then modified (added Cl: 2 in the cell, or 2.8 per nm²)", "kick": "It's given to the group TiCl, led by its Ti, along the outward normal. All its atoms get the same velocity, whereas a real collision usually hits one. Of a recoil of the Ti alone, only 57% would be the motion of the group as a whole, so its threshold could be quite different.", "series": "Other records change the material, its ending, the modifier, its coverage, the kicked atoms or the angle.", "method": "Born–Oppenheimer molecular dynamics in plane-wave PAW DFT, with r²SCAN in VASP, a cutoff of 400 eV and no dipole correction. It has a shifted 2×2 mesh, Gaussian smearing of 0.2 eV, whose free energy it follows, and the PAW files Cl, N and Ti_pv.", "search": "The kicked atoms are given one common velocity, and the rest start still, at 0 K. Velocity Verlet moves them on VASP's forces, with no thermostat and a time step that keeps each move under about 0.1 Å. As bonds stretch, the electrons are solved again from spin-polarised starts, and a lower state is taken. A trial near the threshold then goes back to about where that state became the lower. The energy that it still gains is added to the outward motion of the kicked atoms and their ligands. A trial ends once the leading atom has turned back, or has come clear, with whatever it carries, by 2.5 Å more than the covalent radii's sum and at least 4 Å, or by 0.8 Å less once it's over the whole slab and pulled by under 0.2 eV/Å. One that does neither in 1.6 ps or 700 steps, or that nears the slab's next image, counts as not leaving. One that is clear counts as leaving if it has energy to spare. That is its kinetic energy along the normal, less the binding that remains and the numerical drift of the total energy, of which a hot molecule, or one with atoms that weren't kicked, is charged only its rise's share. The binding comes from the slab and the fragment calculated apart, each neutral and as it stands. Kicks are tried until one that takes it off and one that doesn't lie within 6%. That assumes that a stronger kick never does less, which can fail where the atom runs into others or can take them with it. Where that seemed likely, a weaker kick was tried too.", "limits": "This is one site and one direction, and counts only the first flight. What leaves is taken to be neutral, and the electrons stay in their lowest state that was found. Their total spin is free to change, which a real flight may be too quick for, and would then cost more. There are no vibrations, which would spread the threshold, and no spin–orbit coupling, which would lower it for a heavy open-shell atom. It isn't the ion energy at which sputtering begins, since an ion passes on only part of its energy, and that has to be turned outwards.", "check_against_measurements": "Three thresholds in r²SCAN were checked against electron-beam damage. A threshold's largest part is the energy to free an atom, which was checked by 24 elements' cohesive energies, without zero-point or spin–orbit terms. In r²SCAN those are a mean of 0.36 eV (6%) off, and the differences between elements 0.51 eV (25%), of which 94% have the right sign. The three thresholds meet the marks that were set beforehand, and those differences miss theirs, of 20%. Neither check has a surface of this sort, so it's unchecked.", "slab": "Ti₃₂Cl₂N₃₂, over 71 Å². The slab was cut from the bulk crystal, with 4 atomic layers. The lowest 2 are held at the bulk's places. The modified layer is the lowest, in r²SCAN+rVV10 in our DFT code, of those that learned potentials proposed after 6,198 trial structures. A plasma leaves a layer that is less ordered, and often thicker. Its lattice is r²SCAN+rVV10's, from our DFT code. Its free atoms were relaxed in r²SCAN in VASP, to a largest force of 0.03 eV/Å.", "threshold_in_r²SCAN": {"eV": 8.35, "between_eV": [8.126, 8.573], "found": "as the middle of those two kicks, to within 2.7%", "the_Ti_leaves_just_above_it_as": "TiCl", "ratio_to_the_frozen_removal_energy": 1.03}, "the_kicked_atoms": {"about": "In r²SCAN, before the kick. Bonds are judged by distance, up to 1.25 times the covalent radii's sum, but none is counted between a compound's cations, and only one for an H on a non-metal. Bader's charges scatter by about 0.1 e between like atoms.", "kicked_mass_Da": 83.3, "depth_of_the_Ti_under_the_highest_atom_Å": 2.31, "bonds_to_the_rest_Å": {"Ti–N": [2.13, 2.13, 2.13, 2.13, 2.27]}, "bonds_within_the_group_Å": {"Ti–Cl": [2.31]}, "Bader_charges_e": {"the_kicked_Ti": 1.9, "the_whole_group": 1.24, "mean_of_the_atoms_that_hold_it": {"N": -1.7}}}, "frozen_removal_energy": {"about": "The energy to take the kicked atoms far away with every atom frozen, theirs and the slab's, as single points on the r²SCAN structure. The slab and the free atoms are each neutral, and each the lowest that a few starting spins led to. The other methods start from r²SCAN's electronic states, and only rVV10 has long-range dispersion. Nothing relaxes, so it's more than a desorption energy.", "eV": {"r²SCAN": 8.09, "r²SCAN+rVV10": 8.54, "PBEsol": 9.25, "RPBE": 7.4}, "the_methods": "agree that it costs energy", "spread_eV": 1.85, "spread_%_of_r²SCAN's": 22.9, "moments_in_r²SCAN_μB": {"free TiCl": 3, "the slab that is left": 0.0}}, "trials_in_r²SCAN": [{"kick_eV": 8.126, "outcome": "the Ti turned back", "after_fs": 288, "steps_calculated": 118, "highest_rise_of_the_group's_centre_Å": 3.17, "drift_of_the_total_energy_%_of_the_kick": 0.4}, {"kick_eV": 8.573, "outcome": "TiCl leaves", "after_fs": 202, "steps_calculated": 87, "highest_rise_of_the_group's_centre_Å": 3.87, "kinetic_energy_along_the_normal_eV": 0.31, "binding_that_remains_eV": 0.2, "spare_eV": 0.23, "gained_by_changes_of_spin_state_eV": 0.07, "drift_of_the_total_energy_%_of_the_kick": -1.4}, {"kick_eV": 9.045, "outcome": "TiCl leaves", "after_fs": 176, "steps_calculated": 76, "highest_rise_of_the_group's_centre_Å": 3.94, "kinetic_energy_along_the_normal_eV": 0.66, "binding_that_remains_eV": 0.22, "spare_eV": 0.58, "gained_by_changes_of_spin_state_eV": 0.23, "drift_of_the_total_energy_%_of_the_kick": -1.6}, {"kick_eV": 11.63, "outcome": "TiCl leaves", "after_fs": 110, "steps_calculated": 47, "highest_rise_of_the_group's_centre_Å": 3.88, "kinetic_energy_along_the_normal_eV": 3.18, "binding_that_remains_eV": 0.23, "spare_eV": 3.09, "gained_by_changes_of_spin_state_eV": 0.62, "drift_of_the_total_energy_%_of_the_kick": -1.2}], "the_slowest_flight_that_left": {"about": "In r²SCAN, after the kick of 8.573 eV. The rise, the kinetic energy and the pull are along the normal, for the centre of mass of the kicked atoms with any ligands that hung on them, less any that have broken away. Their moment is that within the PAW spheres, which hold only part of it.", "columns": ["fs", "rise_Å", "kinetic_energy_eV", "the_cell's_potential_energy_eV", "pull_back_eV_per_Å", "moment_μB"], "rows": [[13.32, 0.58, 7.55, 0.9, 3.04, 0.0], [24.46, 1.02, 5.92, 2.3, 4.19, 0.69], [39.51, 1.52, 3.82, 4.31, 3.83, 1.31], [59.11, 2.03, 2.16, 5.6, 2.55, 1.7], [84.37, 2.52, 1.26, 6.69, 1.48, 1.91], [118.05, 3.01, 0.7, 7.31, 0.76, 1.93], [162.96, 3.51, 0.42, 7.52, 0.45, 2.04]], "hardest_pull_eV_per_Å": 4.32, "at_a_rise_of_Å": 0.93, "as_TiCl_comes_clear": {"angle_from_the_normal_deg": 8, "kinetic_energy_of_its_sideways_motion_eV": 0.01, "kinetic_energy_of_its_rotation_and_vibration_eV": 0.01, "kinetic_energy_of_the_slab_eV": 0.58, "largest_move_of_an_atom_of_the_slab_Å": 0.21}}, "tests_of_the_method": {"The frozen removal energy in r²SCAN on a shifted 4×4 mesh": {"eV": 8.11, "difference_eV": 0.02, "difference_%": 0.2}}, "structure": {"about": "In Å, with atoms counted from 0.", "cell": [[8.449, 0.0, 0.0], [0.0, 8.449, 0.0], [0.0, 0.0, 22.8]], "symbols": ["Ti", "Ti", "Ti", "Ti", "Ti", "Ti", "Ti", "Ti", "N", "N", "N", "N", "N", "N", "N", "N", "Ti", "Ti", "Ti", "Ti", "Ti", "Ti", "Ti", "Ti", "N", "N", "N", "N", "N", "N", "N", "N", "Ti", "Ti", "Ti", "Ti", "N", "N", "N", "N", "Ti", "Ti", "Ti", "Ti", "N", "N", "N", "N", "Cl", "Ti", "Ti", "Ti", "Ti", "N", "N", "N", "N", "Ti", "Ti", "Ti", "Ti", "N", "N", "N", "N", "Cl"], "positions": [[2.112, 4.224, 2.0], [4.224, 6.336, 2.0], [2.112, 0.0, 2.0], [4.224, 2.112, 2.0], [6.336, 4.224, 2.0], [0.0, 6.336, 2.0], [6.336, 0.0, 2.0], [0.0, 2.112, 2.0], [4.224, 4.224, 2.0], [6.336, 6.336, 2.0], [4.224, 0.0, 2.0], [6.336, 2.112, 2.0], [0.0, 4.224, 2.0], [2.112, 6.336, 2.0], [0.0, 0.0, 2.0], [2.112, 2.112, 2.0], [4.224, 4.224, 4.112], [6.336, 6.336, 4.112], [4.224, 0.0, 4.112], [6.336, 2.112, 4.112], [0.0, 4.224, 4.112], [2.112, 6.336, 4.112], [0.0, 0.0, 4.112], [2.112, 2.112, 4.112], [6.336, 4.224, 4.112], [0.0, 6.336, 4.112], [6.336, 0.0, 4.112], [0.0, 2.112, 4.112], [2.112, 4.224, 4.112], [4.224, 6.336, 4.112], [2.112, 0.0, 4.112], [4.224, 2.112, 4.112], [6.304, 4.224, 6.286], [0.0, 6.369, 6.286], [6.369, 0.0, 6.286], [0.0, 2.08, 6.286], [0.0, 4.224, 6.267], [2.112, 6.336, 6.258], [0.0, 0.0, 6.29], [2.112, 2.112, 6.258], [0.0, 4.224, 8.278], [2.112, 6.336, 8.306], [0.0, 0.0, 8.565], [2.112, 2.112, 8.306], [2.096, 4.224, 8.399], [4.224, 6.352, 8.399], [2.128, 0.0, 8.399], [4.224, 2.096, 8.399], [4.224, 4.224, 10.88], [10.528, 0.0, 6.286], [4.224, 2.144, 6.286], [10.593, -4.224, 6.286], [4.224, -2.145, 6.286], [4.224, 0.0, 6.267], [6.336, 2.112, 6.258], [4.224, -4.224, 6.29], [6.336, -2.112, 6.258], [4.224, 0.0, 8.278], [6.336, 2.112, 8.306], [4.224, -4.224, 8.565], [6.337, -2.112, 8.306], [6.321, 0.0, 8.399], [8.449, 2.128, 8.399], [6.352, -4.224, 8.399], [8.449, -2.128, 8.399], [8.448, 0.0, 10.88]], "held_atoms": [0, 1, 2, 3, 4, 5, 6, 7, 8, 9, 10, 11, 12, 13, 14, 15, 16, 17, 18, 19, 20, 21, 22, 23, 24, 25, 26, 27, 28, 29, 30, 31], "kicked_atoms": [42, 65], "direction_of_the_kick": [0, 0, 1], "moves_of_over_0.2_Å_by_the_end_of_the_trial_at_8.573_eV": {"Ti 42": [-0.15, 0.13, 3.95], "Cl 48": [0.0, 0.0, 0.21], "Cl 65": [0.01, -0.01, 3.76]}}, "run_times": ["r²SCAN relaxation in VASP (66 atoms): 1,077 s on 32 vCPUs (AMD EPYC).", "single point in VASP (r²SCAN), 7 runs (64 to 66 atoms): 105 to 962 s each on 32 vCPUs (AMD EPYC, Intel Xeon).", "single points of a free atom or molecule in VASP, in several spin states (r²SCAN), 4 runs (2 atoms): 248 to 358 s each on 16 vCPUs (AMD EPYC, Intel Xeon).", "a leg of a r²SCAN trajectory in VASP, 14 runs (66 atoms): 1,220 to 5,881 s each on 32 vCPUs (AMD EPYC, Intel Xeon).", "single points in VASP (r²SCAN, r²SCAN+rVV10, PBEsol, RPBE), 2 runs (64 to 66 atoms): 248 to 367 s each on 32 vCPUs (AMD EPYC).", "single points of a free atom or molecule in VASP, in several spin states (r²SCAN, r²SCAN+rVV10, PBEsol, RPBE) (2 atoms): 294 s on 16 vCPUs (AMD EPYC).", "r²SCAN single point in VASP, with Bader's charges by critic2 (66 atoms): 126 s on 32 vCPUs (Intel Xeon)."]}